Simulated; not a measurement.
{"formula": "Ba3NpF10", "space_group": "Cmcm", "property": "magnetic ground state among collinear orders", "method": {"name": "r²SCAN", "program": "dft", "known_error": "On compounds of Ce, Yb and the actinides in our tests, it told rightly whether a magnet has a net moment or is an antiferromagnet in 29 of 41, and gave moments to 30 of 43 that have no magnetic order."}, "notes": ["The moments are spins alone, and a site's is that within a sphere whose radius is about 0.4 of its atom's shortest bond.", "The values with spin–orbit coupling rest on a further run, with no atom moved and the spins started along c. All the others leave it out. A small change in an actinide's spin doesn't show that the coupling matters little.", "A partly filled 5f shell has several states in r²SCAN, and a calculation can end in one that is up to 0.1 eV per atom above the lowest, with another gap and another ranking of the magnetic orders.", "The moments on neptunium are the spins alone, without the orbital moment, which opposes the spin and is usually as large or larger. The real moments on neptunium, and their order, may be quite different, or they may vanish.", "This is the lowest state found from eight collinear starts.", "r²SCAN puts the filled 5f levels of neptunium too high and the empty ones too low, so the real gap may be much wider than r²SCAN's, as it was by 1.5 to 2 eV in our tests of three dioxides.", "With spin–orbit coupling a gap in r²SCAN is usually too narrow, so it needn't be nearer the real one than the gap without."], "caution": "Some of these results are doubtful; see the notes after them.", "structure": {"cell": {"a": 11.145, "b": 13.412, "c": 6.277}, "sites": [["Ba", "4c", 0, 0.1092, 0.25], ["Ba", "8g", 0.2163, 0.3897, 0.25], ["Np", "4c", 0, 0.6802, 0.25], ["F", "8e", 0.1362, 0, 0], ["F", "8f", 0, 0.4002, 0.0537], ["F", "8g", 0.1703, 0.5893, 0.25], ["F", "16h", 0.1236, 0.227, 0.5285]], "relaxed_in": "r²SCAN", "starting_structure": "a guess, made by putting other elements into another crystal's structure, and relaxing or resizing it with learned potentials"}, "values": {"magnetic_order": "ferromagnetic", "kind_of_order_is_decided_in_this_method": false, "net_moment_μB_per_formula_unit": 3.0, "magnetisation_T": 0.15, "site_moments_μB": {"Np": 2.58}, "with_spin_orbit": {"sizes_of_spin_moments_μB": {"Np": 2.45}, "net_spin_moment_μB_per_formula_unit": 2.87}, "without_it_on_the_same_k_points": {"sizes_of_spin_moments_μB": {"Np": 2.58}, "net_spin_moment_μB_per_formula_unit": 3.0}}, "ground_state": {"method": "r²SCAN", "program": "dft", "energy_above_hull_meV_per_atom": 0}, "notes_on_the_results": {"notes": ["The lowest orders that were compared lie within 1 meV per magnetic atom of each other, so in this method the crystal would order only below about 10 K, if at all, unless other pairs of spins couple more strongly.", "The magnetic order is undecided, since the lowest states are too close to rank with confidence. One of them has opposed spins and no net moment, and the values are for another."]}}